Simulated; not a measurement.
{"material": "Ni₂Al₃ with Ga on 4 of 12 Al sites", "family": "alloyed compounds of solder joints and wire bonds", "design": {"compound": "Ni2Al3", "pad_additive": "none", "pad_percent": 30, "solder_additive": "Ga", "solder_percent": 30}, "formula": "Ni2Al2Ga", "started_from": "a structure of the plain compound from a list of calculated crystals, which a learned potential may have relaxed", "space_group_of_that_start": "P-3m1", "method": "r²SCAN, at 0 K, with the cell and atoms relaxed and without spin–orbit coupling", "check_against_measurements": {"summary": "For plain compounds the change of volume passed its check against diffraction, where differences between two missed by 1.6 percentage points (root mean square, 106 crystals), or 2.1 for those of Fe and Co (19). So did an additive's effect on it in alloys without Fe or Co, missing by 0.8 in 10 series. The heat was compared with calorimetry on 52 crystals, and on 11 additions, whose effects it missed by 3.7 kJ for each mole of atoms, against a bar of 2.5, and the energy above rivals is unchecked.", "properties": {"change of volume": {"bar": "missed, with an error in an additive's effect of 1.01 percentage points in alloys with Fe or Co, the only ones that missed, against a bar of 1 and 1.7 for predicting no change", "least_change_taken_as_resolved": "2.2 percentage points"}, "heat of reaction": {"bar": "missed, with an error in a change of 11 kJ for each mole of atoms, against a bar of 8 and 27 for predicting no change", "least_change_taken_as_resolved": "11.1 kJ/mol of atoms"}}}, "warnings": "The compound is in the lowest of the ordered structures that were tried, which isn't always the one that is known, and it may form only when hot or under pressure. Most measured compounds of Cu, Ni, Fe and Co give out more heat than is calculated, so a positive heat needn't mean that one doesn't form. The rivals are the elements and a list of binary compounds, calculated in the same way, with no solid solutions or ternary compounds. Phonons aren't tested.", "volume_change_on_forming_from_the_solid_elements_percent": -6.5, "heat_of_formation_kJ_per_mole_of_atoms": -56.12, "energy_above_its_rivals_kJ_per_mole_of_atoms": -1.14, "rivals_lowest_mixture_by_shares_of_the_atoms": {"Ni2Al3": 0.667, "Ni2Ga3": 0.333}, "largest_move_of_an_atom_on_relaxing_angstrom": 0.02, "largest_strain_of_the_cells_shape_percent": 0.4, "passes_the_test_of_stability": true, "test_of_stability": "On relaxing, no atom moves by over 0.6 Å and the cell's shape strains by at most 12%. The crystal also lies at most 5 kJ for each mole of atoms above its rivals, or, if the compound without additives already lies above its own rivals, at most 5 kJ more than that.", "volume_cubic_angstrom_per_atom": 13.473, "density_g_per_cm3": 5.942, "structure_before_relaxing": {"cell_angstrom": [[3.9977, 0.0, 0.0], [-1.9988, 3.4621, 0.0], [0.0, 0.0, 4.8641]], "symbols": ["Al", "Al", "Ga", "Ni", "Ni"], "fractional_positions": [[0.0, 0.0, 0.0], [0.66667, 0.33333, 0.35264], [0.33333, 0.66667, 0.64736], [0.66667, 0.33333, 0.85372], [0.33333, 0.66667, 0.14628]]}, "structure_after_relaxing": {"cell_angstrom": [[4.0074, -0.0, 0.0], [-2.0037, 3.4705, 0.0], [0.0, 0.0, 4.8439]], "symbols": ["Al", "Al", "Ga", "Ni", "Ni"], "fractional_positions": [[0.0, 0.0, -0.00329], [0.66667, 0.33333, 0.35543], [0.33333, 0.66667, 0.64468], [0.66667, 0.33333, 0.8581], [0.33333, 0.66667, 0.14508]]}, "additives_sites": "One ordered arrangement, the lowest that the learned potential PET-MAD found on relaxing candidates. It also gave the starting volume.", "unused_percentage": "Where the design's additive is \"none\", nothing is added, and the percentage beside it has no effect.", "run_times": ["search of arrangements with the learned potential PET-MAD (20 atoms): 65 s on 16 vCPUs (AMD EPYC).", "r²SCAN relaxation of the cell, 2 runs (5 atoms): 152 to 198 s each on 4 vCPUs (Intel Xeon).", "r²SCAN bands in the DFT code (5 atoms): 20 s on 16 vCPUs (AMD EPYC)."]}